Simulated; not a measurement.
{"formula": "CsCeCl5", "space_group": "C2/c", "property": "refractive index and optical absorption", "method": {"name": "r²SCAN+rVV10 by independent particles, moved to HSE06's gap, without excitons, local fields, phonons or spin–orbit coupling", "program": "dft", "known_error": "In our tests on 54 crystals with direct gaps over 1.2 eV, it missed the refractive index measured below the gap by 3% on average, while Abbe numbers were about a quarter too high, and absorption near the edge was often only half the measured."}, "notes": ["r²SCAN+rVV10 misplaces the f levels of Ce, so the transitions from or to them are unreliable.", "The onsets share the error of HSE06's gap. In our three tests on gaps that end in an empty f level, HSE06 without spin–orbit coupling lay 0 to 1.1 eV above the measured optical gap.", "Coordinates of k are in the reciprocal axes of the conventional cell.", "The remaining notes are on the crystal's structure and ground state.", "The gap of a halide in r²SCAN+rVV10 is typically 25 to 35% too narrow, by our tests."], "caution": "Some of these results are doubtful; see the notes after them.", "values": {"refractive_index_at_long_wavelengths": 1.84, "electronic_permittivity": 3.39, "refractive_index_at_589_nm": 1.93, "refractive_index_at_589_nm_by_polarisation": {"at 4° from c": 1.82, "nearly perpendicular to the bc plane": 1.97, "along b": 2.0}, "birefringence_at_long_wavelengths": 0.144, "birefringence_at_589_nm": 0.182, "abbe_number": 10, "onset_of_direct_absorption_at_1_per_μm_eV": 3.0, "onset_above_band_gap_eV": 0.08, "onset_of_direct_absorption_at_10_per_μm_eV": 3.25, "direct_absorption_at_589_nm_per_μm": 0, "efficiency_of_an_ideal_solar_cell_0.5_μm_thick_by_direct_absorption_percent": 4.6}, "structure": {"cell": {"a": 12.028, "b": 7.427, "c": 11.139, "beta": 116.5}, "sites": [["Cs", "4e", 0, 0.502, 0.25], ["Ce", "4a", 0, 0, 0], ["Cl", "4e", 0, 0.0132, 0.25], ["Cl", "8f", 0.1438, 0.2771, 0.0636], ["Cl", "8f", 0.1794, 0.2249, 0.5991]], "relaxed_in": "r²SCAN+rVV10", "starting_structure": "a calculated one from the Alexandria database"}, "ground_state": {"method": "r²SCAN+rVV10", "program": "dft", "energy_above_hull_meV_per_atom": 57, "magnetic_order": "none"}, "notes_on_the_results": {"notes": ["Every transition is moved up by 1.26 eV, which makes the least direct gap 2.94 eV, as in HSE06. The band gap in HSE06 is 2.92 eV, and without phonons nothing is absorbed between the two.", "The transition across r²SCAN+rVV10's least direct gap, at a point near k = (0.32, 0, 0.21), is forbidden or nearly so: its Kane energy 2|p|²/m is under 0.01 eV. No transition at that point up to 3.0 eV higher has a mean Kane energy of 1 eV.", "The polarisations' onsets lie close together: their spread, from where one reaches 1 per μm to where all do, is 0.06 eV.", "Up to 10 eV, the mean ε₂, smoothed by 0.1 eV, has peaks of 2.7 at 3.6 eV, 2.0 at 5.6 eV and 3.1 at 7.9 eV.", "Sunlight (AM1.5G) offers 2.3 mA/cm² above the band gap of 2.92 eV, of which a film 500 nm thick on a mirror, with no reflection at its front, absorbs 1.9. With only the radiative loss of a perfect absorber with that gap, a film's efficiency would be 4.6%.", "Spin–orbit coupling, which is left out, narrows the least direct gap by 0.15 eV, and may move the onsets by as much.", "The remaining notes are on the crystal's structure and ground state.", "The crystal's relaxation moved far from the starting structure."]}, "run_times": {"this_property": ["HSE06 single point with band energies (14 atoms, 24 k-points, bands at 5 k-points): 24 min on 16 vCPUs (AMD EPYC).", "r²SCAN+rVV10 single point with independent-particle optics (14 atoms, 48 k-points, 158 bands, k·p interpolation between the k-points): 69 s on 4 vCPUs (AMD EPYC).", "r²SCAN+rVV10 single point with independent-particle optics (14 atoms, 48 k-points, 1 k-point for the optics, 52 empty bands): 65 s on 4 vCPUs (AMD EPYC).", "Together these used 6.5 vCPU-hours."]}}